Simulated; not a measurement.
{"series": "Two layers of HfSe₂, antiparallel", "what_changes": "the biaxial strain", "about": "These values are gathered from the members' own records, and the series may have further members that aren't given here. A pair of members is compared in the methods that have both. The methods disagree on it if two put it in opposite orders, each by more than any stated margin, and it's otherwise too close to tell if one is within that margin. Signs are counted likewise. A percentage is null where the mean size is within the margin. Agreement between methods doesn't show that they're right.", "quantities": [{"quantity": "the size of the change in the potential's step between the two hollow stackings, in mV", "methods_and_checks": ["Plane-wave PAW DFT in VASP, for free-standing layers with static nuclei, each in its method's own structure. Any values in HSE06 or the RPA are instead single points on the r²SCAN+rVV10 structures. Each layer's type of structure is assumed, and it may never have been made in that form. r²SCAN+rVV10's steps are 10% off measured ones in bilayers and 20% in thicker stacks, for BN and dichalcogenides. It puts MoS₂'s above those of WS₂, MoSe₂ and WSe₂, where the one study of all four puts it lowest. Barriers, binding energies and gaps weren't checked against measurements, and the one wall's width that was is 51% too large. "], "members": [{"member": "−4% strain", "note": "In rev-vdW-DF2, rev-vdW-DF2 with spin–orbit coupling, optB86b-vdW and LDA a gap is under 0.15 eV, or closed. So small a gap is rough, since the k-mesh and the smearing can move it by a few hundredths of an eV or more. In rev-vdW-DF2, optB86b-vdW and LDA at least one stacking is a semimetal, so the barriers, and any energies from the usual k-points, are rough. Its own record lists a doubt.", "r²SCAN+rVV10": 164.8, "HSE06-D3(BJ)": 147.6}, {"member": "−2% strain", "note": "In rev-vdW-DF2, rev-vdW-DF2 with spin–orbit coupling, optB86b-vdW and LDA a gap is under 0.15 eV, or closed. So small a gap is rough, since the k-mesh and the smearing can move it by a few hundredths of an eV or more. In LDA at least one stacking is a semimetal, so the barriers, and any energies from the usual k-points, are rough. Its own record lists a doubt.", "r²SCAN+rVV10": 142.1, "HSE06-D3(BJ)": 124.9}, {"member": "0% strain", "r²SCAN+rVV10": 119.9, "LDA": 221.7, "HSE06-D3(BJ)": 102.8}, {"member": "+2% strain", "r²SCAN+rVV10": 93.1, "LDA": 177.1, "HSE06-D3(BJ)": 77.5}, {"member": "+4% strain", "r²SCAN+rVV10": 61.7, "LDA": 126.7, "HSE06-D3(BJ)": 48.2}]}, {"quantity": "the barrier to sliding out of the lower hollow, in meV per cell"}, {"quantity": "the binding energy, in meV/Å²"}, {"quantity": "the spacing in the lower hollow, in Å", "methods_and_checks": ["Plane-wave PAW DFT in VASP, for free-standing layers with static nuclei, each in its method's own structure. Any values in HSE06 or the RPA are instead single points on the r²SCAN+rVV10 structures. Each layer's type of structure is assumed, and it may never have been made in that form. r²SCAN+rVV10's steps are 10% off measured ones in bilayers and 20% in thicker stacks, for BN and dichalcogenides. It puts MoS₂'s above those of WS₂, MoSe₂ and WSe₂, where the one study of all four puts it lowest. Barriers, binding energies and gaps weren't checked against measurements, and the one wall's width that was is 51% too large. "], "members": [{"member": "−4% strain", "note": "In rev-vdW-DF2, rev-vdW-DF2 with spin–orbit coupling, optB86b-vdW and LDA a gap is under 0.15 eV, or closed. So small a gap is rough, since the k-mesh and the smearing can move it by a few hundredths of an eV or more. In rev-vdW-DF2, optB86b-vdW and LDA at least one stacking is a semimetal, so the barriers, and any energies from the usual k-points, are rough. Its own record lists a doubt.", "r²SCAN+rVV10": 3.186, "LDA": 2.946}, {"member": "−2% strain", "note": "In rev-vdW-DF2, rev-vdW-DF2 with spin–orbit coupling, optB86b-vdW and LDA a gap is under 0.15 eV, or closed. So small a gap is rough, since the k-mesh and the smearing can move it by a few hundredths of an eV or more. In LDA at least one stacking is a semimetal, so the barriers, and any energies from the usual k-points, are rough. Its own record lists a doubt.", "r²SCAN+rVV10": 3.203, "LDA": 2.959}, {"member": "0% strain", "r²SCAN+rVV10": 3.199, "LDA": 2.976}, {"member": "+2% strain", "r²SCAN+rVV10": 3.198, "LDA": 2.986}, {"member": "+4% strain", "r²SCAN+rVV10": 3.198, "LDA": 2.987}], "agreement": {"margin": 0.005, "all methods": {"on_each_member's_sign": {"agree": 5, "disagree": 0}, "on_each_pair's_order": {"agree": 3, "disagree": 0, "too_close_to_tell": 7}}, "LDA against r²SCAN+rVV10": {"on_each_member's_sign": {"agree": 5, "disagree": 0}, "on_each_pair's_order": {"disagree": 0, "too_close_to_tell": 6}, "mean_difference": -0.226, "mean_absolute_difference_as_percent_of_the_mean_size": 7.1, "mean_absolute_difference_in_changes_between_members_as_percent_of_their_mean_size": 268.6}}}, {"quantity": "the gap in the hollow that is lower in r²SCAN+rVV10, in eV", "methods_and_checks": ["Plane-wave PAW DFT in VASP, for free-standing layers with static nuclei, each in its method's own structure. Any values in HSE06 or the RPA are instead single points on the r²SCAN+rVV10 structures. Each layer's type of structure is assumed, and it may never have been made in that form. r²SCAN+rVV10's steps are 10% off measured ones in bilayers and 20% in thicker stacks, for BN and dichalcogenides. It puts MoS₂'s above those of WS₂, MoSe₂ and WSe₂, where the one study of all four puts it lowest. Barriers, binding energies and gaps weren't checked against measurements, and the one wall's width that was is 51% too large. "], "members": [{"member": "−4% strain", "note": "In rev-vdW-DF2, rev-vdW-DF2 with spin–orbit coupling, optB86b-vdW and LDA a gap is under 0.15 eV, or closed. So small a gap is rough, since the k-mesh and the smearing can move it by a few hundredths of an eV or more. In rev-vdW-DF2, optB86b-vdW and LDA at least one stacking is a semimetal, so the barriers, and any energies from the usual k-points, are rough. Its own record lists a doubt.", "r²SCAN+rVV10": 0.237, "LDA": -0.404, "HSE06": 0.555}, {"member": "−2% strain", "note": "In rev-vdW-DF2, rev-vdW-DF2 with spin–orbit coupling, optB86b-vdW and LDA a gap is under 0.15 eV, or closed. So small a gap is rough, since the k-mesh and the smearing can move it by a few hundredths of an eV or more. In LDA at least one stacking is a semimetal, so the barriers, and any energies from the usual k-points, are rough. Its own record lists a doubt.", "r²SCAN+rVV10": 0.571, "LDA": -0.075, "HSE06": 0.909}, {"member": "0% strain", "r²SCAN+rVV10": 0.866, "LDA": 0.174, "HSE06": 1.218}, {"member": "+2% strain", "r²SCAN+rVV10": 1.122, "LDA": 0.45, "HSE06": 1.485}, {"member": "+4% strain", "r²SCAN+rVV10": 1.341, "LDA": 0.69, "HSE06": 1.714}]}, {"quantity": "a lone shear wall's width in the continuum model, in nm", "methods_and_checks": ["Plane-wave PAW DFT in VASP, for free-standing layers with static nuclei, each in its method's own structure. Any values in HSE06 or the RPA are instead single points on the r²SCAN+rVV10 structures. Each layer's type of structure is assumed, and it may never have been made in that form. r²SCAN+rVV10's steps are 10% off measured ones in bilayers and 20% in thicker stacks, for BN and dichalcogenides. It puts MoS₂'s above those of WS₂, MoSe₂ and WSe₂, where the one study of all four puts it lowest. Barriers, binding energies and gaps weren't checked against measurements, and the one wall's width that was is 51% too large. "], "members": [{"member": "−4% strain", "note": "In rev-vdW-DF2, rev-vdW-DF2 with spin–orbit coupling, optB86b-vdW and LDA a gap is under 0.15 eV, or closed. So small a gap is rough, since the k-mesh and the smearing can move it by a few hundredths of an eV or more. In rev-vdW-DF2, optB86b-vdW and LDA at least one stacking is a semimetal, so the barriers, and any energies from the usual k-points, are rough. Its own record lists a doubt.", "r²SCAN+rVV10": 4.86, "LDA": 3.96}, {"member": "−2% strain", "note": "In rev-vdW-DF2, rev-vdW-DF2 with spin–orbit coupling, optB86b-vdW and LDA a gap is under 0.15 eV, or closed. So small a gap is rough, since the k-mesh and the smearing can move it by a few hundredths of an eV or more. In LDA at least one stacking is a semimetal, so the barriers, and any energies from the usual k-points, are rough. Its own record lists a doubt.", "r²SCAN+rVV10": 4.77, "LDA": 4.43}, {"member": "0% strain", "r²SCAN+rVV10": 4.7, "LDA": 4.54}, {"member": "+2% strain", "r²SCAN+rVV10": 4.61, "LDA": 4.49}, {"member": "+4% strain", "LDA": 4.44}]}]}